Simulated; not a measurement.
{"formula": "AgGaGeO4", "space_group": "I-4", "property": "lattice thermal conductivity", "of": {"temperature_K": 600}, "method": {"name": "the phonons' Boltzmann equation with three-phonon, four-phonon and isotope scattering, and wave-like tunnelling between branches, on forces from r²SCAN", "program": "The DFT code, phono3py 4.13 and FourPhonon 1.3, with our own scripts for the force constants", "known_error": "In our test of r²SCAN near 300 K on 7 crystals with such strongly damped phonons, it was typically a factor of 1.4 from the measured value, and mostly too low."}, "notes": ["The crystal is taken as perfectly ordered, and any mixing of its elements on one kind of site, as in a solid solution, would usually lower the conductivity, and greatly if their masses differ widely.", "The conductivity is a mean over directions, for the perfect lattice as it is at 0 K, whether or not that survives to this temperature.", "The force constants were fitted to the forces in 206 randomly displaced supercells, with Born charges found by perturbation theory with r²SCAN.", "The strongest bonds set the cubic forces' share, which says little of a loosely held atom.", "The carriers' medians are weighted by the heat that each mode carries, and that of the free path needn't be the product of the other two. These medians follow whichever modes still carry the heat, so more scattering can raise them.", "Branches are counted from the lowest at each wavevector.", "The phonons' mesh has 1,694 wavevectors, and a listed mode's share of the heat is that of all its equivalent wavevectors together. The modes nearest Γ also stand for the longer waves that the mesh misses, so their shares, and those of the lowest frequencies, depend on the mesh. The four-phonon rates are sampled at random, so the lifetime and share of a mode that is scattered mostly that way can be far off.", "Tunnelling between branches is in the conductivity, and is left out of the shares of the heat and of the medians.", "Wavevectors q are in the reciprocal axes of the conventional cell.", "The remaining notes are on the crystal's structure and ground state.", "r²SCAN puts Cu's and Ag's filled d levels too high, so such a compound's gap is typically 0.8 to 1.5 eV too narrow, and can close."], "caution": "Some of these results are doubtful; see the notes after them.", "values": {"conductivity_W_per_m_K": 1.3, "conductivity_by_axis_W_per_m_K": {"a": 1.4, "b": 1.4, "c": 1.1}, "isotopically_pure_conductivity_W_per_m_K": 1.3, "conductivity_in_100_nm_grains_W_per_m_K": 1.2, "conductivity_by_axis_within_one_100_nm_grain_W_per_m_K": {"a": 1.2, "b": 1.2, "c": 0.95}, "frequency_below_which_heat_is_carried_in_100_nm_grains_cm-1": {"50%": 49, "90%": 191}, "percent_of_heat_by_the_lowest_three_branches_in_100_nm_grains": 64, "lattice_thermal_diffusivity_mm2_per_s": 0.51, "isochoric_heat_capacity_MJ_per_m3_K": 2.58, "heat_carriers": {"median_free_path_nm": 5.5, "median_speed_km_per_s": 1.8, "median_lifetime_ps": 3.0, "percent_of_heat_capacity_that_carries_half_the_heat": 1.0}, "frequency_below_which_heat_is_carried_cm-1": {"50%": 38, "90%": 167}, "percent_of_heat_by_frequency_cm-1": {"0 to 50": 59, "50 to 100": 17, "100 to 150": 12, "150 to 200": 4, "200 to 250": 2, "250 to 300": 2, "over 300": 3}, "percent_of_heat_by_branch": {"1": 25, "2": 28, "3": 18, "4": 5, "5": 5, "6": 8, "7 to 21": 12}, "modes_that_carry_the_most_heat": [{"branch": 1, "at": "q = (1/11, 0, 0)", "equivalent_wavevectors": 4, "frequency_cm-1": 9, "speed_km_per_s": 1.6, "lifetime_ps": 96, "percent_of_heat": 4.6}, {"branch": 2, "at": "q = (1/11, 0, 0)", "equivalent_wavevectors": 4, "frequency_cm-1": 13, "speed_km_per_s": 2.1, "lifetime_ps": 52, "percent_of_heat": 4.3}, {"branch": 3, "at": "q = (1/11, 0, 0)", "equivalent_wavevectors": 4, "frequency_cm-1": 27, "speed_km_per_s": 4.5, "lifetime_ps": 9.7, "percent_of_heat": 3.5}, {"branch": 2, "at": "q = (1/11, 0, 1/7)", "equivalent_wavevectors": 8, "frequency_cm-1": 20, "speed_km_per_s": 2.3, "lifetime_ps": 18, "percent_of_heat": 3.1}, {"branch": 1, "at": "q = (1/11, 0, 1/7)", "equivalent_wavevectors": 8, "frequency_cm-1": 14, "speed_km_per_s": 1.6, "lifetime_ps": 34, "percent_of_heat": 2.8}, {"branch": 3, "at": "q = (1/11, 0, 1/7)", "equivalent_wavevectors": 8, "frequency_cm-1": 37, "speed_km_per_s": 4.1, "lifetime_ps": 5.1, "percent_of_heat": 2.8}, {"branch": 3, "at": "q = (0, 0, 1/7)", "equivalent_wavevectors": 2, "frequency_cm-1": 25, "speed_km_per_s": 3.9, "lifetime_ps": 15, "percent_of_heat": 2.2}, {"branch": 1, "at": "q = (1/11, 1/11, 1/7)", "equivalent_wavevectors": 8, "frequency_cm-1": 17, "speed_km_per_s": 1.7, "lifetime_ps": 25, "percent_of_heat": 2.0}], "heat_capacity_weighted_anharmonic_linewidth_percent_of_frequency": 7.3, "cubic_forces_at_classical_thermal_displacements_percent_of_harmonic": 24, "four_phonon_percent_of_heat_carrying_phonons_scattering": 30, "tunnelling_percent_of_conductivity": 27}, "structure": {"cell": {"a": 5.148, "c": 7.786}, "sites": [["Ag", "2a", 0, 0, 0], ["Ga", "2b", 0, 0, 0.5], ["Ge", "2c", 0, 0.5, 0.25], ["O", "8g", 0.1525, 0.2603, 0.3738]], "relaxed_in": "r²SCAN", "starting_structure": "a calculated one from the Alexandria database"}, "ground_state": {"method": "r²SCAN", "program": "dft", "energy_above_hull_meV_per_atom": 67, "magnetic_order": "none"}, "notes_on_the_results": {"notes": ["The conductivity would be 34% higher without four-phonon scattering, and unchanged in the relaxation-time approximation.", "Our own correction for the longest sound waves, which phono3py's mesh samples poorly, gives 10% of the conductivity.", "The grains' walls are taken to scatter every phonon. The conductivity in grains includes 0.36 W/(m K) of tunnelling, which was calculated again with the walls' scattering added to the modes' widths. The values by axis within one grain include tunnelling.", "Tunnelling isn't calculated again for the mean values without four-phonon scattering and with one isotope of each element, but is held at 0.36 W/(m K).", "By the fitted force constants, the lowest optical mode at Γ is 67 cm⁻¹, moving the atoms mostly along c, with 65% of its kinetic energy on Ag and 16% on Ga; and the lowest mode of the waves that double the cell, at q = (1/2, 0, 1/2), is 33 cm⁻¹, moving the atoms mostly along c, with 59% of its kinetic energy on Ag, 15% on Ge, 13% on O and 13% on Ga. Under 40 cm⁻¹ the fit can be off by tens of cm⁻¹, and can hide a weak instability. A mode can be low because its atoms are heavy, so these shares needn't show which atom is held most loosely.", "At 600 K its phonons are strongly damped. Heat then also shifts their frequencies, which is left out, and can change the value by a third or more.", "A separate calculation of its harmonic spectrum, by frozen waves, found no imaginary mode at its own wavevectors."]}, "run_times": {"this_property": ["Drawing of randomly displaced supercells: 2 s on 4 vCPUs (AMD EPYC).", "r²SCAN single point, 182 runs: from 10 s (28 atoms, 12 k-points) to 27 s (35 atoms, 12 k-points) on 4 vCPUs (AMD EPYC), summing to 51 min.", "r²SCAN single point, 28 runs: from 7 s to 15 s (both of those: 35 atoms, 16 k-points) on 16 vCPUs (AMD EPYC), summing to 4.8 min.", "r²SCAN DFPT permittivity and Born charges with their ground state (7 atoms, 144 k-points, further k-points of its own for the field's response): 15 s on 16 vCPUs (AMD EPYC).", "phono3py and FourPhonon, phonon Boltzmann transport with three-phonon scattering and randomly sampled four-phonon processes, after a fit of force constants to given forces (7 atoms, 1,694 three-phonon q-points): 5.6 min on 16 vCPUs (AMD EPYC).", "Together these used 6.2 vCPU-hours."]}}